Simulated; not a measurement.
{"formula": "Cs2MnI5", "space_group": "P4/mmm", "property": "relaxed structure and formation energy", "method": {"name": "r²SCAN+U+rVV10 (U = 1.7 eV on Mn)", "program": "dft", "known_error": "On oxides and halides with a U in our tests, it missed measured formation enthalpies by 0.03 eV per atom and volumes by 2% on average. Its competing phases and elements may have used any of our builds. Put on one zero, their energies agreed within 0.13 meV per atom in nine of ten, but about one magnetic run in fifty ended in another state."}, "notes": ["A learned potential took the relaxation's first steps, and DFT finished it. No distortion of lower symmetry was looked for, except any that an order of spins or orbitals brings, so the crystal may be unstable against one.", "The values with spin–orbit coupling rest on a further run, with no atom moved and the spins started along c. All the others leave it out.", "The hull is built from a list of measured and predicted phases of these elements, in the same method. Most of those were relaxed by a learned potential and then loosely by DFT, which in a few left the potential's cell as it was.", "The energies of the metals with a U, and of O₂, F₂ and Cl₂, each have a shift that is fitted to measured formation enthalpies.", "The states at the Fermi level are averaged over about 0.1 eV.", "A label such as I1 counts that element's sites, in the structure's order.", "The formation energy is relative to bcc Cs, Mn's fitted energy and solid I₂.", "r²SCAN+U+rVV10 can choose the wrong magnetic order, or give one to a crystal that really has none."], "caution": "Some of these results are doubtful; see the notes after them.", "structure": {"cell": {"a": 7.944, "c": 5.752}, "sites": [["Cs", "2e", 0, 0.5, 0.5], ["Mn", "1a", 0, 0, 0], ["I", "1b", 0, 0, 0.5], ["I", "4j", 0.2498, 0.2498, 0]], "relaxed_in": "r²SCAN+U+rVV10 (U = 1.7 eV on Mn)", "before_relaxation": {"source": "a calculated one, made by putting other elements into a structure from the Materials Project or the Crystallography Open Database and relaxing it with the learned potential PET-OMat", "space_group": "P4/mmm", "cell": {"a": 8.229, "c": 5.839}, "sites": [["Cs", "2e", 0, 0.5, 0.5], ["Mn", "1a", 0, 0, 0], ["I", "1b", 0, 0, 0.5], ["I", "4j", 0.2364, 0.2364, 0]]}}, "values": {"formation_energy_eV_per_atom": -1.175, "energy_above_hull_meV_per_atom": 75, "band_gap_eV": 0.0, "states_at_fermi_level_per_eV_per_atom": 0.34, "unenhanced_sommerfeld_coefficient_mJ_per_K2_per_mol_of_atoms": 0.8, "density_g_per_cm3": 4.37, "volume_Å3_per_atom": 45.37, "magnetic_order": "ferromagnetic", "kind_of_order_is_decided_in_this_method": true, "net_moment_μB_per_formula_unit": 4.05, "formation_energy_with_spin_orbit_eV_per_atom": -1.168, "band_gap_with_spin_orbit_eV": 0.0, "states_at_fermi_level_with_spin_orbit_per_eV_per_atom": 0.37, "dimensions_of_bonding": 3, "is_polar": false, "nearest_neighbours_Å": {"Mn–I": 2.81, "Cs–I": 3.97}, "neighbours": {"Cs": "10 I (2 at 3.97 and 8 at 4.02 Å)", "Mn": "6 I (4 at 2.81 and 2 at 2.88 Å) [MnI₆ octahedron]", "I1": "2 Mn at 2.88 Å (180° apart) and 4 Cs at 3.97 Å", "I2": "1 Mn at 2.81 Å and 4 Cs at 4.02 Å"}, "lowest_mixture_of_other_formulas": [{"formula": "CsMnI3", "space_group": "P6_3/mmc", "share_of_atoms": 0.625, "formation_energy_eV_per_atom": -1.257, "structure_is_from": "the Materials Project"}, {"formula": "CsI3", "space_group": "Pnma", "share_of_atoms": 0.25, "formation_energy_eV_per_atom": -0.954, "structure_is_from": "the Materials Project"}, {"formula": "CsI", "space_group": "Pm-3m", "share_of_atoms": 0.125, "formation_energy_eV_per_atom": -1.802, "structure_is_from": "the Materials Project"}], "energy_above_that_mixture_meV_per_atom": 75}, "notes_on_the_results": {"notes": ["Through its 6 I, Mn shares corners with 2 Mn (Mn–I–Mn 180°). That count leaves out Cs.", "Another structure of this formula, one from Alexandria in space group I4mm, lies 5 meV per atom below the crystal, which counts as a tie, and its volume is about 2% larger.", "Occupations of the d shells' natural orbitals, out of 1 for each spin, with U = 1.7 eV on Mn: Mn, majority 1.00 × 3, 0.96, 0.92 and minority 0.18, 0.12, 0.04, 0.03 × 2.", "The electrons with a U may settle in several states, and this is the lowest that a search found in this cell.", "The crystal comes out as a metal with its U, which suits insulators: a U favours moments, and an order of charges or orbitals that would open a gap can be missed."]}, "run_times": {"relaxation_and_ground_state": ["r²SCAN+U+rVV10 single point, 14 runs (spin-polarised): from 13 s (8 atoms, 16 k-points, light settings) to 40 s (16 atoms, 18 k-points) on 4 vCPUs (Intel Xeon), summing to 5.8 min.", "r²SCAN+U+rVV10 single point, 4 runs (spin-polarised, light settings): from 11 s (16 atoms, 36 k-points) to 43 s (32 atoms, 18 k-points) on 16 vCPUs (Intel Xeon), summing to 96 s.", "r²SCAN+U+rVV10 search for the lowest filling of the orbitals, 3 runs (spin-polarised, light settings): from 32 s (8 atoms, 8 k-points) to 70 s (16 atoms, 4 k-points) on 4 vCPUs (Intel Xeon), summing to 2.2 min.", "r²SCAN+U+rVV10 relaxation, 9 runs (spin-polarised): from 36 s (8 atoms, 175 k-points, 6 steps) to 2.4 min (32 atoms, 100 k-points, 2 steps) on 16 vCPUs, summing to 9.0 min.", "r²SCAN+U+rVV10 single point with band energies, 2 runs (8 atoms, 400 k-points, spin-polarised): 31 s (bands at 16 k-points) and 37 s (bands at 88 k-points) on 16 vCPUs (Intel Xeon).", "r²SCAN+U+rVV10 single point with density of states (8 atoms, 54 k-points, 432-point k-mesh for the density of states, spin-polarised): 18 s on 16 vCPUs (Intel Xeon).", "r²SCAN+U+rVV10+SOC single point with density of states (8 atoms, 54 k-points, 432-point k-mesh for the density of states): 53 s on 16 vCPUs (Intel Xeon).", "Together these used 4.0 vCPU-hours."]}}